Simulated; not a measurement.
{"formula": "NbRuSb", "space_group": "F-43m", "property": "point defect", "of": {"defect": "N on Sb's site"}, "method": {"name": "HSE06 supercell at one k-point, with the atoms held where r²SCAN left them after a search in PBEsol, and corrected for its size", "program": "VASP 6.6.1, with our DFT code for the band gap and the permittivities, our DFT code for the step to the valence-band top, and pydefect 0.10.1 for the correction", "known_error": "This sort of defect wasn't checked systematically, but donors' levels deeper than 0.1 eV were 0.3 eV from measured ones on average, and anion vacancies' 0.5 eV. Any check of this hybrid's levels against measurement, here or in the notes, used r²SCAN's step from the supercell's highest filled level to the valence-band top. None was repeated with the hybrid's own step, which is used here. That step is calculated in our DFT code, and is taken to be the same in VASP."}, "notes": ["An electron that might trap itself beside it wasn't sought. Only the nearest neighbours are listed, so longer bonds may be left out."], "caution": "Some of these results are doubtful; see the notes after them.", "structure": {"cell": {"a": 6.162}, "sites": [["Nb", "4a", 0, 0, 0], ["Ru", "4c", 0.25, 0.25, 0.25], ["Sb", "4b", 0.5, 0.5, 0.5]], "relaxed_in": "r²SCAN", "starting_structure": "a calculated one from the Materials Project"}, "values": {"host_band_gap_eV": 1.02, "stable_charges": [2, 1, 0, -1], "further_charges_may_be_stable": true, "transition_levels": [{"charges": "+2/+1", "above_valence_band_eV": 0.08, "below_conduction_band_eV": 0.94}, {"charges": "+1/0", "above_valence_band_eV": 0.09, "below_conduction_band_eV": 0.93}, {"charges": "0/-1", "above_valence_band_eV": 0.56, "below_conduction_band_eV": 0.46}]}, "ground_state": {"method": "r²SCAN", "program": "our DFT code", "energy_above_hull_meV_per_atom": 0, "magnetic_order": "none"}, "notes_on_the_results": {"notes": ["Charges from +2 to −2 were calculated, in a supercell of 48 atoms whose images lie 10.7 Å apart. There, at one mean-value k-point, away from Γ, VASP relaxed 16 defect structures with PBEsol, and then, with r²SCAN, the best at each charge that the defect held. A relaxation stops, often at its first step in the second functional, once it is predicted to gain under 4 meV more in the first or 8 meV in the second, and that gain is counted. One that runs out of steps may have up to 50 meV left. The size correction (after Kumagai and Oba) uses a static permittivity of 35.", "VASP then ran HSE06 on five of the defect's structures and on the perfect cell, with the atoms held. Those are the states that were stable in r²SCAN or might become so, and the hybrid hasn't tested any other charge. The valence-band top is the perfect cell's highest level, moved by HSE06's own step from its k-point to the true top, and the gap of 1.0 eV is HSE06's by our DFT code. These values leave out spin–orbit coupling, which narrows the ground state's gap by 0.02 eV. The step from the perfect cell's highest filled level to the valence-band top is 0.42 eV, by two HSE06 runs in our DFT code on r²SCAN's structures: the perfect supercell at its one k-point, and the crystal's own cell on a k-mesh. Having only one k-point shifts that level, usually downwards through the exact exchange, and counting the step from it cancels that error.", "A charge of −2 isn't counted, since its last carriers may belong to the host, and stay near the defect only in so small a cell. But it may be a real state of the defect.", "As the Fermi level rises through the gap, the defect's charge seems to go from +2 to +1, then 0, then −1, then −2. (+2/+1) lies 0.08 eV above the valence-band top and 0.94 eV below the conduction-band bottom. (+1/0) lies 0.09 eV above the valence-band top and 0.93 eV below the conduction-band bottom. (0/−1) lies 0.56 eV above the valence-band top and 0.46 eV below the conduction-band bottom. (−1/−2) isn't settled, and came out 0.73 eV above the valence-band top and 0.29 eV below the conduction-band bottom.", "Counting from the valence-band top, the study from r²SCAN's energies, in the same gap, has (0/−1) at 0.73 eV.", "At a charge of 0, it has 4 Ru at 2.51 to 2.56 Å and 6 Nb at 2.98 to 3.02 Å, where Sb had 4 Ru at 2.67 Å and 6 Nb at 3.08 Å. At a charge of −1, with one unpaired electron, it has 5 Nb at 1.98 to 3.26 Å and 2 Ru at 2.10 Å, where Sb had 4 Ru at 2.67 Å and 6 Nb at 3.08 Å (of which 1 Nb is now 4.17 Å away and 2 Ru are now 3.52 Å away), and lies 1.2 Å off the site. At a charge of +1, with one unpaired electron and 47% of the atoms' spin on one N and one Ru, it has 3 Ru at 2.24 to 2.41 Å and 3 Nb at 2.64 to 2.74 Å, where Sb had 4 Ru at 2.67 Å and 6 Nb at 3.08 Å (of which 3 Nb are now 3.44 to 3.54 Å away and 1 Ru is now 3.35 Å away), and lies 0.7 Å off the site. At a charge of −2, it has 5 Nb at 1.97 to 3.27 Å and 2 Ru at 2.09 Å, where Sb had 4 Ru at 2.67 Å and 6 Nb at 3.08 Å (of which 1 Nb is now 4.23 Å away and 2 Ru are now 3.56 Å away), and lies 1.2 Å off the site. At a charge of +2, it has 3 Ru at 2.17 to 2.30 Å and 3 Nb at 2.63 to 2.71 Å, where Sb had 4 Ru at 2.67 Å and 6 Nb at 3.08 Å (of which 3 Nb are now 3.54 to 3.64 Å away and 1 Ru is now 3.44 Å away), and lies 0.7 Å off the site.", "That near the valence-band top, and at so high a charge, (+2/+1) may not lie in the gap at all, given the error of the correction for the cell's size. That near the conduction-band bottom, and at so high a charge, (−1/−2) may not lie in the gap at all, given the error of the correction for the cell's size.", "The charge +1 is stable by only 0.01 eV, which is within this method's error, so it may not be stable at all.", "The remaining notes are on the crystal's structure and ground state.", "Without spin–orbit coupling, a narrow gap in r²SCAN of a compound of Sb, Te, Hg or Tl can be too wide as well as too narrow."]}, "run_times": {"this_property": ["Our DFT code, r²SCAN single point (3 atoms, 6×6×6 k-mesh): 6 s on 4 vCPUs (AMD EPYC).", "Our DFT code, HSE06 single point with band energies (3 atoms, 6×6×6 k-mesh, bands at 3 k-points): 20 s on 16 vCPUs (AMD EPYC).", "Our DFT code, r²SCAN single point with band energies (3 atoms, 7×7×7 k-mesh, bands at 4 k-points): 5 s on 4 vCPUs (AMD EPYC).", "Our DFT code, r²SCAN DFPT Γ-point phonons, permittivity and Born charges with their ground state (3 atoms, 6×6×6 k-mesh, further k-points of its own for the field's response): 14 s on 4 vCPUs (AMD EPYC).", "pydefect, finite-size charge corrections, 22 runs: 2 to 3 s each on 4 vCPUs (Intel Xeon), summing to 48 s.", "Our DFT code, HSE06 single point of the perfect supercell for the step to the valence-band top (48 atoms, 1 k-point): 43 s on 16 vCPUs (Intel Xeon).", "Our DFT code, HSE06 single point with band edges for the step to the valence-band top (3 atoms, 392 k-points): 23 s on 16 vCPUs (Intel Xeon).", "Its runs, timed or not, include those on the perfect crystal, and the semilocal search for the defect's structures."]}}